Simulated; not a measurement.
{"material": "amorphous Si₆₉P₁₆B₁₅ oxide", "nominal_atomic_percent": {"B": 4.99, "O": 66.72, "P": 5.32, "Si": 22.96}, "how_its_cells_were_made": "The learned potential PET-MAD-S 1.6 cooled 6 melts of about 98 atoms (starting temperature 4000 to 4500 K) at 110 to 120 K/ps, with its pressure corrected to DFT's, to 45% of their starting temperature, and then to 300 K in a few ps. VASP, in r²SCAN+rVV10 without spin, then relaxed each glass's atoms and volume at 0 K. Springs kept the hot anions from pairing. So fast a quench leaves more disorder than a real glass has, and the composition may really crystallise or unmix.", "cell": "Number 1 of 6. One cell's values scatter about the glass's.", "atoms_in_the_cell": {"B": 5, "O": 66, "P": 5, "Si": 23}, "structure": {"method": "A learned potential's quench, last relaxed in r²SCAN+rVV10 by our DFT code.", "cubic_cell_side_angstrom": 11.413, "positions_angstrom": {"B": [[5.14, 6.3, 6.63], [0.53, 8.72, 0.62], [3.54, 10.44, 10.58], [7.22, 10.49, 6.07], [2.93, 3.56, 6.63]], "O": [[11.12, 0.47, 5.46], [3.99, 0.45, 4.75], [9.32, 0.91, 0.83], [5.18, 7.43, 5.85], [9.57, 0.94, 3.48], [3.18, 4.67, 2.32], [3.49, 10.59, 9.22], [10.0, 10.87, 8.07], [7.49, 9.45, 5.16], [1.09, 10.42, 8.33], [3.6, 0.16, 11.38], [10.72, 8.47, 1.17], [2.56, 2.84, 7.74], [1.26, 9.84, 0.98], [6.18, 8.15, 3.4], [9.82, 6.37, 8.03], [2.09, 1.66, 10.0], [8.18, 1.35, 7.83], [8.53, 4.2, 7.31], [2.76, 2.57, 0.95], [1.42, 6.57, 2.97], [0.43, 0.89, 1.32], [1.59, 6.09, 7.89], [7.31, 1.71, 2.32], [9.62, 3.18, 2.18], [3.93, 6.86, 3.63], [9.25, 2.28, 5.54], [3.18, 6.84, 9.9], [7.11, 2.29, 10.57], [9.89, 4.18, 9.37], [4.75, 1.02, 2.32], [4.47, 2.71, 10.56], [8.66, 9.17, 2.74], [4.21, 3.44, 6.2], [5.52, 10.55, 6.27], [2.27, 11.34, 2.87], [5.74, 3.43, 8.38], [0.93, 3.89, 9.53], [6.44, 0.04, 0.49], [6.67, 2.73, 5.99], [11.06, 4.4, 7.11], [8.12, 11.15, 9.87], [4.2, 6.18, 7.62], [6.53, 10.66, 2.99], [11.23, 2.66, 4.2], [0.25, 1.55, 8.26], [3.56, 9.2, 11.14], [3.04, 10.6, 6.57], [7.58, 10.2, 7.4], [3.26, 6.99, 1.1], [0.54, 6.4, 5.48], [2.04, 4.36, 5.98], [5.73, 0.79, 9.37], [7.54, 0.35, 5.54], [11.16, 10.27, 2.99], [11.16, 5.06, 0.05], [10.68, 5.19, 3.51], [4.07, 9.37, 4.57], [1.17, 7.89, 11.17], [5.99, 5.28, 6.41], [0.93, 3.65, 2.19], [10.83, 2.61, 10.98], [2.77, 8.41, 7.84], [2.84, 2.44, 3.39], [11.08, 0.05, 10.35], [10.64, 7.81, 3.74]], "P": [[9.69, 4.92, 7.87], [10.33, 1.48, 4.77], [11.03, 4.07, 10.4], [4.23, 10.56, 5.57], [2.42, 3.34, 2.21]], "Si": [[2.93, 6.33, 2.51], [6.27, 0.5, 2.03], [1.42, 2.51, 8.81], [3.47, 0.9, 3.29], [2.92, 6.88, 8.31], [2.79, 7.76, 11.16], [10.9, 3.71, 3.0], [3.3, 1.72, 11.03], [7.89, 1.74, 6.28], [11.33, 0.02, 8.73], [5.77, 2.43, 9.61], [7.29, 9.36, 3.58], [0.91, 10.95, 2.09], [0.12, 6.51, 3.95], [5.71, 3.73, 6.78], [8.92, 1.71, 2.2], [10.26, 8.95, 2.67], [6.95, 0.63, 10.49], [10.77, 1.1, 0.11], [4.91, 7.92, 4.36], [0.89, 5.33, 6.65], [8.45, 11.21, 8.27], [2.59, 9.99, 8.03]]}}, "density": {"method": "The volume that VASP's r²SCAN+rVV10 gave after the learned potential's quench.", "known_error": "It was 4% from the measured density (root mean square) in 45 oxide glasses and dense films.", "caution": "Some of these results are doubtful; see the notes after them.", "g_per_cm3": 2.13, "notes_on_the_results": {"caution": ["In this cell, 10% of the volume lies over 2.2 Å from any atom, where another cell of this glass has 3%. Such holes can put the density, the conductivity and the dielectric constants far under a dense film's."]}}, "thermal_conductivity": {"method": "Calculated by the harmonic theory of Allen and Feldman, in r²SCAN+rVV10 without spin, by our plane-wave PAW DFT code. That relaxed the cell's atoms again at its volume, to 0.003 eV/Å, and found its force constants by perturbation theory, at 500 eV and Γ. They were interpolated to 4×4×4 wavevectors, with the long-ranged forces of the Born charges. A mode's diffusivity sums its couplings to the others by the heat flux, and we gave that sum's delta function a Gaussian's standard deviation of 1.6 meV, which is four spacings of the lower half of the modes. The modes have Bose–Einstein statistics, and the structure is frozen at every temperature. Anharmonicity, the long free paths of sound waves, any electrons' heat and a film's interfaces are left out.", "known_error": "It usually reads low, and it failed its check on films. For about 55 bulk oxide glasses at room temperature, it gave a median 0.8 of the measured value, and 0.65 to 1.1 for eight in ten. About a quarter of those were measured as diffusivities, which we multiplied by our own heat capacities. For 19 oxide and nitride films the median was 0.8 too, but that range was 0.5 to 1.6, and it predicted the changes between one laboratory's films no better than assuming none. In–Zn and In–Ga–Zn oxides read 0.45 to 0.75, and no oxide of Hf or Zr could be checked. Other temperatures are nearly unchecked, and the cold values can be much lower still, as Si₃N₄'s was at 100 K.", "at_300_k_w_per_m_k": 0.745, "along_x_y_and_z_at_300_k_w_per_m_k": [0.787, 0.691, 0.759], "by_temperature_w_per_m_k": {"100 K": 0.364, "150 K": 0.51, "200 K": 0.613, "250 K": 0.688, "300 K": 0.745, "400 K": 0.825, "500 K": 0.876, "600 K": 0.91}}, "dielectric_response": {"method": "Perturbation theory in r²SCAN+rVV10 by our DFT code, on a shifted 2×2×2 mesh, with the ions' part from the harmonic modes at Γ. One soft mode can dominate that part in a cell.", "known_error": "These weren't themselves checked against measurements. In 356 oxide cells both constants were a median 2% above those of a method in VASP, whose static constant erred by about 25% against measured oxides. That one was 1.6 to 1.8 times too high for five of nine films with much La or Zr, and only 0.4 to 0.6 of the four highest measured constants, those of Nb₂O₅, SrTa₂O₆, LaLuO₃ and a bismuth borate.", "electronic_dielectric_constant": 2.11, "static_dielectric_constant": 4.08, "mean_born_charges_e": {"B": 2.27, "O": -1.55, "P": 3.37, "Si": 3.23}}, "run_times": ["r²SCAN+rVV10 relaxation, perturbation theory with a field and Allen–Feldman sums in our DFT code (99 atoms): 818 s on 16 vCPUs (AMD EPYC)."]}